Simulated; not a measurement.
{"formula": "GdAgP4O12", "space_group": "P2_1/c", "property": "magnetic ground state among collinear orders", "method": {"name": "r²SCAN", "program": "dft", "known_error": "On compounds whose moments are Gd's in our tests, it told rightly whether a magnet has a net moment or is an antiferromagnet in 74 of 88, and gave a net moment to 14 of the 68 antiferromagnets. Its competing phases and elements may have used any of our builds. Put on one zero, their energies agreed within 0.13 meV per atom in nine of ten, but about one magnetic run in fifty ended in another state."}, "notes": ["The moments are spins alone, and a site's is that within a sphere whose radius is about 0.4 of its atom's shortest bond.", "The gap in r²SCAN is typically 20 to 30% too narrow, by our tests."], "caution": "Some of these results are doubtful; see the notes after them.", "values": {"magnetic_order": "ferromagnetic", "kind_of_order_is_decided_in_this_method": false, "net_moment_μB_per_formula_unit": 7.0, "magnetisation_T": 0.35, "site_moments_μB": {"Gd": 6.89}}, "structure": {"cell": {"a": 7.245, "b": 13.103, "c": 12.149, "beta": 126.02}, "sites": [["Ag", "4e", 0.0646, 0.2249, 0.0655], ["Gd", "4e", 0.4646, 0.2175, 0.9772], ["P", "4e", 0.0066, 0.6008, 0.2532], ["P", "4e", 0.1119, 0.6146, 0.7373], ["P", "4e", 0.345, 0.6275, 0.1964], ["P", "4e", 0.4377, 0.0902, 0.702], ["O", "4e", 0.0773, 0.5136, 0.7948], ["O", "4e", 0.096, 0.6237, 0.1631], ["O", "4e", 0.1015, 0.1448, 0.896], ["O", "4e", 0.1937, 0.6066, 0.4021], ["O", "4e", 0.2005, 0.1657, 0.3], ["O", "4e", 0.2178, 0.6903, 0.8496], ["O", "4e", 0.2899, 0.5802, 0.707], ["O", "4e", 0.3334, 0.7106, 0.1086], ["O", "4e", 0.3527, 0.1615, 0.5856], ["O", "4e", 0.3579, 0.5216, 0.1363], ["O", "4e", 0.3718, 0.1091, 0.7955], ["O", "4e", 0.4785, 0.1319, 0.1539]], "relaxed_in": "r²SCAN", "starting_structure": "a calculated one from the Materials Project"}, "ground_state": {"method": "r²SCAN", "program": "dft", "energy_above_hull_meV_per_atom": 0}, "notes_on_the_results": {"notes": ["The lowest orders that were compared lie within 1 meV per magnetic atom of each other, so in this method the crystal would order only below about 10 K, if at all, unless other pairs of spins couple more strongly.", "The magnetic order is undecided, since the lowest states are too close to rank with confidence. One of them has opposed spins and no net moment, and the values are for another.", "This is the lowest state found from 17 collinear starts. With the full k-points, and relaxed only where that promised a gain, the best other state, in which the share of Gd–Gd pairs that are opposed is all at 5.72 Å, all at 6.13 Å and all at 7.42 Å, lies within 0.1 meV per Gd of it."]}}